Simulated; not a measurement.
{"material": "La on Ga₂AsSb(110)", "family": "semiconductors under one contact", "design": {"semiconductor": "Ga2AsSb", "face": "(110)", "contact": "La"}, "name": "La on Ga₂AsSb(110)", "semiconductor": "Ga2AsSb", "semiconductor_face": "(110)", "contact": "La", "contact_structure": "fcc", "contact_space_group": "Fm-3m", "spin": "none, so any magnetic order is left out", "terminating_element": null, "segregated_element": null, "method": "Periodic cells of alternating semiconductor and contact, each with two interfaces and its own orientation of the contact, which takes the strain. The learned potential PET-MAD chose each cell's endings and arrangement. Our DFT code then relaxed all but the semiconductor's middle in r²SCAN (PAW, 480 eV). A barrier joins r²SCAN's Fermi level to the bulk's HSE06 band edges through the electrostatic potential in that middle, with spin–orbit coupling in the valence edge. It and the interface energy are means of the cell's two interfaces. The interface energy is against the bulk semiconductor and the strained contact, whose strain energy is the learned potential's, at the chemical potentials given, which are in the middle of any range that is left free, and against the pure element for any added atoms. That with no reservoir has each cell at the potentials that favour it least, of those that the two crystals allow with the difference between the two mixed elements held as given. A relaxation has settled once its forces are under 0.12 eV/Å and the next step promises under 0.03 eV, or once they are under 0.35 eV/Å and two steps have gained under 0.03 eV.", "check_against_measurements": {"summary": "The calculated electron barriers were compared with 84 published values, for cleanly laid metals and a few silicides on 16 semiconductors, and their difference between two semiconductors under one contact was 0.42 eV off (root mean square), or 0.38 eV without two partly finished cases. Diamond, SiC, GaN and ZnO were then set aside, as their barriers had been 0.6 to 1.2 eV off in separate checks of changing the contact, and on the other eleven it was 0.30 eV off, against 0.58 eV for predicting none, with barriers that were 0.16 eV too low on average, and nearly 0.4 eV on ZnS, ZnTe and CdTe. The difference between two contacts on one III–V crystal was worse than predicting none, and so was that between two nitrides or other such compounds on Si or Ge. On Ge, counting a later comparison, six of the seven contacts that were calculated under 0.35 eV measure 0.49 to 0.60. The ordered alloys, InAs, GaSb, AlSb, AlP, BP, BAs, BeTe, CdSe, the polar faces of CdS, compound contacts on any of these but Si and Ge, hole barriers, interface energies and the effect of changing the face are unchecked.", "properties": {"electron barrier": {"bar": "missed, with an error in a change of 0.42 eV, against a bar of 0.40 and 1.50 for predicting no change, once two partly finished cases are counted", "least_change_taken_as_resolved": "0.45 eV"}}, "failed": {"a barrier's change between two contacts on one III–V crystal": "an error in a change of 0.22 eV, against a bar of 0.40 and 0.17 for predicting no change", "a barrier's change between two nitrides or other such compounds on Si or Ge": "an error in a change of 0.36 eV, against a bar of 0.40 and 0.26 for predicting no change"}}, "notes": ["arsenic's chemical potential is against its layers as r²SCAN relaxed them, which lie much further apart than in grey arsenic", "every interface is clean and at 0 K; the search lets the outer 3 to 4 Å of each crystal mix, which for a reactive metal can take up most or all of the contact, as that may be only 11 Å thick", "the search is short and can miss the lowest arrangement, and the barriers have no image lowering or band bending", "the k-mesh is shifted to leave out the zone's centre, so states at a band's very edge aren't sampled; a negative barrier means that the Fermi level lies in the band, and its size is rough", "VASP supplied the band edges' small steps from the k-mesh to the true extrema, and the spin–orbit shift", "the two mixed elements' chemical potentials differ as the energies of formation of GaAs and GaSb do, or as nearly as the contact allows", "Ga₂AsSb is an ordered crystal, which stands for the alloy with equal parts", "a parent compound's calculated gap is 0.2 to 0.4 eV too narrow, so this crystal's is probably narrower than the real alloy's"], "caution": "Some of these results are doubtful; see the notes after them.", "electron_barrier_eV": 0.17, "hole_barrier_eV": 0.24, "hse06_band_gap_eV": 0.41, "interface_energy_J_per_m2": -3.14, "interface_energy_with_no_reservoir_J_per_m2": -3.12, "values_are": "means over the cells", "cells_without_a_result": 0, "barrier_standard_error_eV": 0.14, "barrier_standard_error_is": "from the 0.14 eV by which such a contact's cells usually scatter", "chemical_potentials_against_the_elements_eV": {"Ga": -0.2, "As": -0.63, "Sb": -0.2, "La": 0.0}, "cells": [{"contact_face": "(110)", "contact_strains_percent": [-3.2, -3.2], "area_angstrom2": 74.0, "formula": "As19Ga37La26Sb19", "electron_barrier_eV": 0.17, "hole_barrier_eV": 0.24, "interface_energy_J_per_m2": -3.14, "rough_electron_barriers_at_the_semiconductors_upper_and_lower_faces_from_the_field_in_its_middle_eV": [0.1, 0.24], "depth_of_the_deepest_atom_whose_bonding_differs_from_the_bulks_angstrom": 4.2, "k_mesh": [4, 4, 1], "largest_force_eV_per_angstrom": 0.075, "relaxation_settled": true, "thickest_mixed_layer_angstrom": 7.8, "contact_atoms": 26, "contact_atoms_over_3.6_angstrom_from_the_semiconductors": 1, "structure_from_the_learned_potential": {"lattice_angstrom": [[4.176, 5.905, 0.0], [-8.351, 5.905, 0.0], [-1.205, 0.22, 38.005]], "species": ["Ga", "Sb", "La", "As", "Ga", "La", "La", "As", "Ga", "La", "As", "Sb", "La", "La", "Sb", "La", "Ga", "As", "La", "Ga", "Ga", "Ga", "Sb", "Sb", "Ga", "Ga", "Sb", "As", "Ga", "As", "Ga", "As", "Ga", "Ga", "Sb", "Ga", "Sb", "Ga", "Sb", "As", "Ga", "As", "Ga", "As", "Ga", "Ga", "Sb", "Ga", "Sb", "Ga", "Sb", "As", "Ga", "As", "Ga", "As", "Ga", "Ga", "Sb", "Ga", "Sb", "Ga", "Sb", "As", "As", "As", "Ga", "Ga", "Ga", "Ga", "La", "Ga", "La", "Sb", "Sb", "Ga", "Sb", "Ga", "Ga", "La", "La", "La", "La", "As", "Ga", "As", "Sb", "Ga", "As", "La", "La", "La", "La", "La", "La", "La", "La", "La", "La", "La", "La"], "cartesian_positions_angstrom": [[-6.298, 6.828, -17.157], [0.092, 6.98, -16.883], [-1.692, 4.648, -15.456], [-4.528, 5.827, -15.528], [0.502, 2.151, -15.299], [-3.157, 10.456, -15.092], [1.902, 6.814, -13.964], [-7.591, 6.728, -13.162], [-1.2, 6.097, -12.809], [-4.548, 6.416, -12.578], [-4.268, 9.478, -12.532], [-2.513, 3.692, -12.474], [1.046, 3.618, -12.426], [-1.668, 8.629, -11.036], [0.674, 6.373, -10.841], [-8.257, 6.396, -10.168], [-4.959, 8.824, -10.207], [-5.104, 5.131, -9.6], [-2.011, 4.533, -9.443], [0.995, 3.683, -9.344], [-3.178, 9.795, -8.627], [0.29, 5.567, -7.438], [-2.028, 7.437, -7.579], [2.154, 7.478, -7.546], [-4.297, 5.99, -7.289], [-4.076, 11.725, -7.159], [-6.326, 7.645, -7.436], [-4.176, 4.429, -5.22], [-2.088, 8.96, -5.22], [-4.176, 10.334, -5.22], [2.088, 3.055, -5.22], [0.0, 4.429, -5.22], [-2.088, 3.055, -5.22], [-4.176, 5.803, -3.132], [-2.088, 7.381, -3.132], [-4.176, 11.708, -3.132], [-6.264, 7.381, -3.132], [0.0, 5.803, -3.132], [2.088, 7.381, -3.132], [-4.176, 4.429, -1.044], [-2.088, 8.96, -1.044], [-4.176, 10.334, -1.044], [2.088, 3.055, -1.044], [0.0, 4.429, -1.044], [-2.088, 3.055, -1.044], [-4.176, 5.803, 1.044], [-2.088, 7.381, 1.044], [-4.176, 11.708, 1.044], [-6.264, 7.381, 1.044], [0.0, 5.803, 1.044], [2.088, 7.381, 1.044], [-4.176, 4.429, 3.132], [-2.088, 8.96, 3.132], [-4.176, 10.334, 3.132], [2.088, 3.055, 3.132], [0.0, 4.429, 3.132], [-2.088, 3.055, 3.132], [-4.176, 5.803, 5.22], [-2.088, 7.381, 5.22], [-4.176, 11.708, 5.22], [-6.264, 7.381, 5.22], [0.0, 5.803, 5.22], [2.088, 7.381, 5.22], [-0.273, 4.647, 7.352], [-4.357, 4.658, 7.296], [-4.138, 10.376, 7.329], [-2.323, 3.35, 7.177], [-2.055, 8.939, 7.384], [0.52, 2.381, 8.126], [-5.249, 8.149, 7.683], [1.983, 5.956, 8.817], [-3.778, 6.794, 9.42], [-6.491, 5.729, 9.52], [-2.446, 3.22, 9.82], [-1.615, 8.214, 10.064], [-0.294, 2.155, 10.809], [-6.013, 8.94, 10.576], [3.534, 5.716, 11.522], [0.99, 4.815, 12.11], [-2.28, 5.512, 12.074], [0.871, 7.721, 12.458], [-3.431, 9.228, 12.713], [-7.178, 7.621, 13.512], [-4.992, 5.358, 13.504], [2.855, 5.585, 13.98], [-1.501, 3.347, 14.104], [-1.391, 7.605, 14.719], [-3.604, 3.91, 15.421], [-5.462, 9.402, 15.504], [-2.662, 10.594, 15.92], [2.504, 7.349, 16.441], [-4.069, 6.874, 16.202], [0.207, 4.999, 15.672], [-0.892, 8.108, 17.927], [-4.6, 10.432, 18.644], [-2.373, 4.844, 18.548], [-7.134, 7.954, 17.827], [0.614, 4.36, 20.486], [-4.352, 7.736, 20.255], [2.032, 7.652, 20.176], [-1.547, 10.396, 19.918]]}, "structure_relaxed_in_r2scan": {"lattice_angstrom": [[4.176, 5.905, 0.0], [-8.351, 5.905, 0.0], [-1.252, 0.144, 38.067]], "species": ["Ga", "Sb", "La", "As", "Ga", "La", "La", "As", "Ga", "La", "As", "Sb", "La", "La", "Sb", "La", "Ga", "As", "La", "Ga", "Ga", "Ga", "Sb", "Sb", "Ga", "Ga", "Sb", "As", "Ga", "As", "Ga", "As", "Ga", "Ga", "Sb", "Ga", "Sb", "Ga", "Sb", "As", "Ga", "As", "Ga", "As", "Ga", "Ga", "Sb", "Ga", "Sb", "Ga", "Sb", "As", "Ga", "As", "Ga", "As", "Ga", "Ga", "Sb", "Ga", "Sb", "Ga", "Sb", "As", "As", "As", "Ga", "Ga", "Ga", "Ga", "La", "Ga", "La", "Sb", "Sb", "Ga", "Sb", "Ga", "Ga", "La", "La", "La", "La", "As", "Ga", "As", "Sb", "Ga", "As", "La", "La", "La", "La", "La", "La", "La", "La", "La", "La", "La", "La"], "cartesian_positions_angstrom": [[-6.309, 6.844, -17.204], [0.063, 6.992, -16.923], [-1.706, 4.556, -15.547], [-4.543, 5.908, -15.564], [0.482, 2.203, -15.343], [-3.067, 10.361, -15.148], [1.863, 6.761, -13.994], [-7.629, 6.712, -13.276], [-1.27, 6.083, -12.884], [-4.602, 6.437, -12.585], [-4.263, 9.52, -12.523], [-2.596, 3.663, -12.518], [0.985, 3.577, -12.387], [-1.636, 8.602, -11.013], [0.578, 6.291, -10.825], [-8.464, 6.127, -10.326], [-5.0, 8.766, -10.215], [-5.095, 5.045, -9.54], [-2.005, 4.45, -9.44], [1.02, 3.56, -9.303], [-3.222, 9.758, -8.592], [0.29, 5.553, -7.471], [-2.032, 7.442, -7.563], [2.156, 7.46, -7.531], [-4.296, 5.993, -7.274], [-4.08, 11.733, -7.163], [-6.333, 7.614, -7.414], [-4.176, 4.429, -5.22], [-2.088, 8.96, -5.22], [-4.176, 10.334, -5.22], [2.088, 3.055, -5.22], [0.0, 4.429, -5.22], [-2.088, 3.055, -5.22], [-4.176, 5.803, -3.132], [-2.088, 7.381, -3.132], [-4.176, 11.708, -3.132], [-6.264, 7.381, -3.132], [0.0, 5.803, -3.132], [2.088, 7.381, -3.132], [-4.176, 4.429, -1.044], [-2.088, 8.96, -1.044], [-4.176, 10.334, -1.044], [2.088, 3.055, -1.044], [0.0, 4.429, -1.044], [-2.088, 3.055, -1.044], [-4.176, 5.803, 1.044], [-2.088, 7.381, 1.044], [-4.176, 11.708, 1.044], [-6.264, 7.381, 1.044], [0.0, 5.803, 1.044], [2.088, 7.381, 1.044], [-4.176, 4.429, 3.132], [-2.088, 8.96, 3.132], [-4.176, 10.334, 3.132], [2.088, 3.055, 3.132], [0.0, 4.429, 3.132], [-2.088, 3.055, 3.132], [-4.176, 5.803, 5.22], [-2.088, 7.381, 5.22], [-4.176, 11.708, 5.22], [-6.264, 7.381, 5.22], [0.0, 5.803, 5.22], [2.088, 7.381, 5.22], [-0.313, 4.636, 7.366], [-4.361, 4.676, 7.3], [-4.152, 10.34, 7.321], [-2.348, 3.336, 7.177], [-2.048, 8.953, 7.362], [0.579, 2.432, 8.331], [-5.289, 8.103, 7.645], [1.951, 5.838, 8.872], [-3.861, 6.717, 9.346], [-6.584, 5.688, 9.61], [-2.527, 3.22, 9.816], [-1.707, 8.188, 10.039], [-0.344, 2.216, 10.872], [-6.039, 8.881, 10.657], [3.417, 5.805, 11.627], [0.973, 4.765, 12.233], [-2.339, 5.529, 12.01], [0.888, 7.72, 12.451], [-3.518, 9.243, 12.691], [-7.273, 7.671, 13.626], [-5.095, 5.369, 13.475], [2.861, 5.623, 14.114], [-1.659, 3.517, 14.184], [-1.446, 7.608, 14.675], [-3.871, 3.766, 15.364], [-5.462, 9.364, 15.487], [-2.778, 10.615, 15.915], [2.509, 7.574, 16.57], [-4.087, 6.811, 16.124], [0.237, 5.021, 15.772], [-0.968, 8.002, 17.944], [-4.615, 10.381, 18.751], [-2.602, 4.798, 18.648], [-7.026, 7.824, 17.777], [0.481, 4.302, 20.316], [-4.374, 7.657, 20.305], [1.982, 7.522, 20.236], [-1.583, 10.374, 19.93]]}}], "notes_on_the_results": {"notes": ["at electron barriers under 0.19 eV the Fermi level is inside r²SCAN's own conduction band, whose electrons may hold the barrier up", "in its cell the two crystals have mixed, so the interface isn't abrupt: the barrier there is that of the mixed layer found, and not of the contact's own crystal and face, and the interface energy includes the heat of that reaction, as far as this thin cell and short search let it go", "in cell 1 the thin contact has sheared, changed its structure or lost its order, as most atoms in its middle have left its crystal's sites, and the interface energy includes what that gained"]}, "run_times": ["structure search with the learned potential PET-MAD (101 atoms): 476 s on 16 vCPUs (AMD EPYC).", "r²SCAN relaxation in our DFT code (101 atoms): 231 s on 16 vCPUs (Intel Xeon).", "r²SCAN single point in our DFT code (101 atoms): 1,198 s on 16 vCPUs (Intel Xeon)."]}